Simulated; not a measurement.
{"formula": "SrCa3Au", "space_group": "Pm-3m", "property": "magnetic ground state among collinear orders", "method": {"name": "r²SCAN", "program": "dft", "known_error": "On metals with no moment on V to Ni or in an f shell in our tests, it told rightly whether a magnet has a net moment or is an antiferromagnet in 4 of 7, gave moments to 7 of 18 that have no magnetic order, and made weak magnets' moments several times too large. Its competing phases and elements may have used any of our builds. Put on one zero, their energies agreed within 0.13 meV per atom in nine of ten, but about one magnetic run in fifty ended in another state."}, "notes": ["The moments are spins alone, and a site's is that within a sphere whose radius is about 0.4 of its atom's shortest bond.", "The values with spin–orbit coupling rest on a further run, with no atom moved and the spins started along c. All the others leave it out.", "The polarisation is averaged over about 0.1 eV.", "r²SCAN can give a metal moments that are too large, or that the real one lacks, and can choose the wrong order."], "caution": "Some of these results are doubtful; see the notes after them.", "values": {"magnetic_order": "ferromagnetic", "kind_of_order_is_decided_in_this_method": true, "net_moment_μB_per_formula_unit": 0.04, "magnetisation_T": 0.002, "site_moments_μB": {"Sr": -0.09}, "spin_polarisation_at_fermi_level_percent": 5, "with_spin_orbit": {"net_spin_moment_μB_per_formula_unit": 0.07}, "without_it_on_the_same_k_points": {"net_spin_moment_μB_per_formula_unit": 0.02}, "list_of_orders": [{"order": "parallel spins", "energy_meV_per_magnetic_atom": 0}, {"order": "no moments", "energy_meV_per_magnetic_atom": 52}]}, "structure": {"cell": {"a": 5.855}, "sites": [["Sr", "1a", 0, 0, 0], ["Ca", "3c", 0, 0.5, 0.5], ["Au", "1b", 0.5, 0.5, 0.5]], "relaxed_in": "r²SCAN", "starting_structure": "a calculated one from the Alexandria database"}, "ground_state": {"method": "r²SCAN", "program": "dft", "energy_above_hull_meV_per_atom": 38}, "notes_on_the_results": {"notes": ["By their coarse meshes of k-points, the list's energies can be several meV off.", "This is the lowest state found from four collinear starts. The list's distances and energies, per Sr, are from rougher runs with fewer k-points, on the structure relaxed from parallel spins. With the two compared states relaxed and with the full k-points, the best other state lies 56 meV per Sr higher."]}}